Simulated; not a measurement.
{"formula": "La2CuO4", "space_group": "Cmce", "property": "band gap", "method": {"name": "HSE06, without phonons or spin–orbit coupling", "program": "dft", "known_error": "In our tests on nine magnetic oxides of copper, HSE06's gap was always wider than the measured one, by 1.4 eV on average."}, "notes": ["HSE06's band edges were sought on its k-mesh, at points where the ground state's bands lie at or near their edges, and where its own levels pointed to a narrower gap. So a place that symmetry doesn't fix is usually taken from those bands, and is only rough.", "Excitations within a partly filled d shell can absorb light far below this gap.", "Coordinates of k are in the reciprocal axes of the conventional cell.", "The remaining notes are on the crystal's structure and ground state.", "A real form can lie above another if it is made at high pressure or temperature. DFT can also misrank two forms, as r²SCAN puts rutile above anatase, and hcp Co above bcc.", "r²SCAN can choose the wrong magnetic order, or give one to a crystal that really has none."], "caution": "The crystal's structure or ground state is in some doubt; see the notes after the results.", "structure": {"cell": {"a": 5.313, "b": 13.168, "c": 5.447}, "sites": [["La", "8f", 0, 0.1389, 0.4888], ["Cu", "4a", 0, 0, 0], ["O", "8e", 0.25, 0.4911, 0.25], ["O", "8f", 0, 0.1858, 0.0508]], "relaxed_in": "r²SCAN", "starting_structure": "a measured one from the Crystallography Open Database"}, "values": {"band_gap_eV": 3.26, "gap_type": "indirect", "valence_top_at": "zone-boundary point k = (0, 0, 0.5)", "conduction_bottom_at": "zone-boundary point k = (0.5, 0.5, 0.5)", "least_direct_gap_eV": 3.48, "least_direct_gap_at": "near k = (0.53, 0, 0.5)", "sizes_of_the_largest_moments_within_atomic_spheres_μB": {"Cu": 0.68}}, "measured": ["Measured: ordered moment 0.5 μB (for Cu, approximate value).", "Measured: ordered moment 0.5 μB (for Cu, approximate)."], "ground_state": {"method": "r²SCAN", "program": "dft", "energy_above_hull_meV_per_atom": 25, "band_gap_eV": 0.86, "magnetic_order": "antiferromagnetic"}, "notes_on_the_results": {"notes": ["The remaining notes are on the crystal's structure and ground state.", "The crystal lies 25 meV per atom above another structure of this formula, one from the Materials Project in space group I4/mmm."]}, "run_times": {"this_property": ["HSE06 single point with band energies (14 atoms, 36 k-points, bands at 6 k-points, spin-polarised): 7.8 min on 16 vCPUs (Intel Xeon)."]}}